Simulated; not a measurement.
{"material": "amorphous Zn₀.₆La₀.₄O₁.₂ on Si", "family": "amorphous insulators on silicon, germanium and other cubic channels", "design": {"channel": "Si", "host": "Zn", "guest": "La", "share": 0.4, "nitrogen": 0}, "what": "one periodic stack of amorphous Zn₀.₆La₀.₄O₁.₂ and Si(001), with two interfaces", "formula": "La22Zn33O82Si88", "method": "A stack is periodic, with two abrupt interfaces on Si(001), and has no native oxide, interlayer, hydrogen or fixed charge. The insulator has just enough extra anions to take the electrons of the faces' cut bonds. The insulator was melted and quenched between the faces by the learned potential PET-MAD, with every mass set to 25 u, under restraints that keep the channel whole, its back bonds free of anions, the anions apart and the film unpolarised. Then r²SCAN relaxed it for up to about eight steps at one k-point, with the channel's inner planes held, and lined up the two sides by the potentials at their atoms. The insulator's edges are medians over 6 cells of the glass alone, which PET-MAD quenched and r²SCAN relaxed. They are from PBE0 with 1/ε∞ of exact exchange, in one snapshot of PET-MAD's zero-point and 300 K vibrations. The channel's edges are HSE06's at r²SCAN's lattice, with the valence edge raised as spin–orbit coupling raises r²SCAN's. The code is our DFT code, but for the channel's lattice and spin–orbit shift and the glass's ε∞, which are VASP's.", "check_against_measurements": {"summary": "This method failed its check, against internal photoemission from one group on 12 channels and photoemission from seven groups on silicon. Between channels, a change in the insulator's conduction edge over the channel's valence edge was 0.68 eV off (root mean square), where 0.5 was allowed and predicting no change gives 0.70. A change of insulator was 0.69 eV off for electrons, against 0.64, and 0.87 for holes, against 0.92. Without silica, both were about twice as far off as predicting no change. Against internal photoemission, the conduction edges of insulators other than silica lay 0.5 eV too low on silicon, on average, and 0.5 eV too high on germanium. Barriers for holes were 0.7 eV too high on average, and Al₂O₃'s and HfO₂'s on silicon 0.9 to 2.3 eV too high. Nine of the alloy channels weren't compared, SiGe among them. The channel's gap, which the barrier for electrons subtracts, is unchecked, as are the density, the permittivity and the bonds.", "properties": {}}, "caveats": ["The potential feels no long-range field, and it sets where the ions near the interface end up, and so the interface's dipole. Melting eight pairs again in r²SCAN moved their mean barriers by up to 0.7 eV, and the standard errors leave that out.", "A stack has a gap if r²SCAN gives it over 0.3 eV at its one k-point. The others are averaged in, and the mean is unsound if they are the majority.", "By our own rule, a cell is partly crystallised if its cations' strongest Bragg peak is over half a perfect crystal's. Glassy ones have 0.15 to 0.4 of it, and some lie between.", "The hybrid's gaps of these glasses can miss those of real films by about 2 eV either way. Silica's is 9.9 eV against a measured 8.9 (Afanas'ev and Stesmans, 2000)."], "this_stack": {"electron_barrier_ev": 1.282, "hole_barrier_ev": 1.908, "r2scan_gap_at_one_k_point_ev": 0.048}, "mean_of_all_stacks": {"electron_barrier_ev": 0.856, "hole_barrier_ev": 2.334, "percent_with_a_gap": 70.0}, "partly_crystallised": false, "strongest_bragg_peak_of_the_cations": 0.162, "mean_atom_of_the_channel_faces": {"bonds_to_insulator_anions": 2.062, "bonds_to_insulator_cations": 0.0, "bonds_along_the_face": 0.0, "share_with_under_four_bonds": 0.0}, "largest_force_left_ev_angstrom": 0.092, "quench_ps": 15.3, "structure_from_learned_potential": {"lattice_angstrom": [[10.88, 0.0, 0.0], [0.0, 10.88, 0.0], [0.0, 0.0, 32.325]], "sites_fractional": [["Si", 0.0174, 0.017, 0.4221], ["Si", 0.2259, 0.2264, 0.4209], ["Si", 0.9755, 0.4812, 0.4181], ["Si", 0.2702, 0.7672, 0.4205], ["Si", 0.4806, 0.9773, 0.4214], ["Si", 0.7571, 0.2872, 0.4217], ["Si", 0.5152, 0.5236, 0.4169], ["Si", 0.7244, 0.7277, 0.4222], ["Si", 0.1222, 0.3722, 0.3787], ["Si", 0.3755, 0.1246, 0.3805], ["Si", 0.1227, 0.874, 0.3798], ["Si", 0.3731, 0.6292, 0.3765], ["Si", 0.6239, 0.3834, 0.3756], ["Si", 0.8656, 0.1267, 0.3837], ["Si", 0.6234, 0.8726, 0.3795], ["Si", 0.8688, 0.626, 0.3785], ["Si", 0.9947, 0.2456, 0.3378], ["Si", 0.25, 0.9995, 0.3373], ["Si", 0.9988, 0.7493, 0.3375], ["Si", 0.2477, 0.4986, 0.3369], ["Si", 0.4989, 0.2494, 0.3373], ["Si", 0.7491, 0.0007, 0.3386], ["Si", 0.5006, 0.7517, 0.3356], ["Si", 0.751, 0.5028, 0.3346], ["Si", 0.125, 0.125, 0.2945], ["Si", 0.375, 0.375, 0.2945], ["Si", 0.125, 0.625, 0.2945], ["Si", 0.375, 0.875, 0.2945], ["Si", 0.625, 0.125, 0.2945], ["Si", 0.875, 0.375, 0.2945], ["Si", 0.625, 0.625, 0.2945], ["Si", 0.875, 0.875, 0.2945], ["Si", 0.0, 0.0, 0.2524], ["Si", 0.25, 0.25, 0.2524], ["Si", 0.0, 0.5, 0.2524], ["Si", 0.25, 0.75, 0.2524], ["Si", 0.5, 0.0, 0.2524], ["Si", 0.75, 0.25, 0.2524], ["Si", 0.5, 0.5, 0.2524], ["Si", 0.75, 0.75, 0.2524], ["Si", 0.125, 0.375, 0.2104], ["Si", 0.375, 0.125, 0.2104], ["Si", 0.125, 0.875, 0.2104], ["Si", 0.375, 0.625, 0.2104], ["Si", 0.625, 0.375, 0.2104], ["Si", 0.875, 0.125, 0.2104], ["Si", 0.625, 0.875, 0.2104], ["Si", 0.875, 0.625, 0.2104], ["Si", 0.0, 0.25, 0.1683], ["Si", 0.25, 0.0, 0.1683], ["Si", 0.0, 0.75, 0.1683], ["Si", 0.25, 0.5, 0.1683], ["Si", 0.5, 0.25, 0.1683], ["Si", 0.75, 0.0, 0.1683], ["Si", 0.5, 0.75, 0.1683], ["Si", 0.75, 0.5, 0.1683], ["Si", 0.125, 0.125, 0.1262], ["Si", 0.375, 0.375, 0.1262], ["Si", 0.125, 0.625, 0.1262], ["Si", 0.375, 0.875, 0.1262], ["Si", 0.625, 0.125, 0.1262], ["Si", 0.875, 0.375, 0.1262], ["Si", 0.625, 0.625, 0.1262], ["Si", 0.875, 0.875, 0.1262], ["Si", 0.9978, 0.0019, 0.084], ["Si", 0.2516, 0.2533, 0.0809], ["Si", 0.005, 0.4986, 0.0843], ["Si", 0.2488, 0.7495, 0.0843], ["Si", 0.5012, 0.9995, 0.0829], ["Si", 0.7479, 0.2525, 0.0842], ["Si", 0.4987, 0.502, 0.0836], ["Si", 0.7518, 0.7501, 0.0819], ["Si", 0.1352, 0.3921, 0.0376], ["Si", 0.3788, 0.1251, 0.0391], ["Si", 0.1228, 0.879, 0.0423], ["Si", 0.3636, 0.6159, 0.0431], ["Si", 0.6241, 0.3771, 0.0409], ["Si", 0.8735, 0.1275, 0.0423], ["Si", 0.6277, 0.878, 0.0385], ["Si", 0.8848, 0.6219, 0.0417], ["Si", 0.9872, 0.2717, 0.0037], ["Si", 0.271, 0.9749, 0.0], ["Si", 0.0216, 0.7364, 0.9991], ["Si", 0.1835, 0.5244, 0.9759], ["Si", 0.5181, 0.2372, 0.9966], ["Si", 0.7312, 0.034, 0.9958], ["Si", 0.4739, 0.7572, 0.0038], ["Si", 0.7762, 0.4779, 0.0006], ["Zn", 0.8219, 0.6695, 0.8471], ["La", 0.7549, 0.0594, 0.8764], ["O", 0.9398, 0.1573, 0.7242], ["Zn", 0.9915, 0.5025, 0.5761], ["O", 0.9119, 0.7255, 0.7072], ["O", 0.5093, 0.2252, 0.528], ["La", 0.0108, 0.5529, 0.6794], ["Zn", 0.1857, 0.6695, 0.5798], ["O", 0.6815, 0.2788, 0.7553], ["O", 0.3734, 0.8656, 0.9871], ["O", 0.3431, 0.6151, 0.6041], ["O", 0.0191, 0.6584, 0.6133], ["O", 0.782, 0.7793, 0.4648], ["Zn", 0.7691, 0.4035, 0.6284], ["Zn", 0.356, 0.3231, 0.7548], ["O", 0.7387, 0.5289, 0.9552], ["La", 0.2371, 0.4884, 0.4879], ["Zn", 0.7077, 0.792, 0.5193], ["O", 0.4603, 0.2988, 0.9559], ["O", 0.5197, 0.5841, 0.7874], ["O", 0.0641, 0.4972, 0.9465], ["La", 0.7268, 0.7728, 0.9344], ["Zn", 0.2784, 0.7286, 0.6527], ["O", 0.9814, 0.0704, 0.8877], ["O", 0.9478, 0.7578, 0.956], ["O", 0.1037, 0.5699, 0.5364], ["O", 0.8335, 0.842, 0.8714], ["O", 0.1679, 0.6653, 0.7924], ["O", 0.7743, 0.2213, 0.6229], ["Zn", 0.8812, 0.7497, 0.5909], ["O", 0.2146, 0.8808, 0.6344], ["O", 0.0452, 0.2263, 0.9595], ["Zn", 0.1877, 0.792, 0.8304], ["O", 0.7916, 0.9877, 0.9532], ["La", 0.295, 0.0307, 0.7956], ["O", 0.4278, 0.8449, 0.7728], ["La", 0.986, 0.2052, 0.655], ["O", 0.2952, 0.4592, 0.7828], ["O", 0.6169, 0.7051, 0.7094], ["O", 0.2166, 0.012, 0.9547], ["Zn", 0.7036, 0.54, 0.5582], ["O", 0.0387, 0.5444, 0.4574], ["La", 0.5739, 0.7116, 0.6393], ["O", 0.5365, 0.085, 0.6268], ["Zn", 0.4822, 0.2238, 0.8433], ["O", 0.0107, 0.1702, 0.5545], ["O", 0.1977, 0.1678, 0.626], ["Zn", 0.4519, 0.9993, 0.8809], ["La", 0.3355, 0.0263, 0.6695], ["O", 0.9845, 0.9613, 0.4673], ["Zn", 0.0381, 0.1388, 0.8334], ["O", 0.1214, 0.1225, 0.4296], ["O", 0.8189, 0.6667, 0.5412], ["O", 0.5849, 0.0734, 0.8308], ["Zn", 0.9006, 0.8582, 0.6703], ["O", 0.434, 0.3734, 0.8687], ["Zn", 0.4991, 0.2068, 0.5864], ["La", 0.7309, 0.0067, 0.5978], ["La", 0.536, 0.4991, 0.9184], ["La", 0.3159, 0.7574, 0.9167], ["O", 0.5634, 0.0426, 0.7176], ["O", 0.8308, 0.4147, 0.686], ["La", 0.5984, 0.2295, 0.6815], ["O", 0.7587, 0.8157, 0.629], ["O", 0.6765, 0.2687, 0.4636], ["Zn", 0.1185, 0.2034, 0.7385], ["Zn", 0.556, 0.3774, 0.4965], ["O", 0.2652, 0.2764, 0.466], ["La", 0.0059, 0.7404, 0.4998], ["La", 0.2764, 0.3883, 0.6531], ["Zn", 0.4297, 0.4721, 0.5771], ["O", 0.1218, 0.7717, 0.8878], ["O", 0.5806, 0.8993, 0.8975], ["La", 0.5488, 0.766, 0.8322], ["O", 0.749, 0.2905, 0.8711], ["Zn", 0.5357, 0.8639, 0.7248], ["O", 0.1102, 0.3461, 0.7011], ["La", 0.3334, 0.6572, 0.7494], ["Zn", 0.0586, 0.0602, 0.9382], ["Zn", 0.5887, 0.1245, 0.7717], ["Zn", 0.8563, 0.82, 0.7568], ["La", 0.0884, 0.4527, 0.8113], ["O", 0.2946, 0.0451, 0.5376], ["O", 0.4077, 0.2958, 0.7], ["O", 0.9371, 0.9977, 0.6384], ["O", 0.9214, 0.8938, 0.5515], ["Zn", 0.4127, 0.4997, 0.8274], ["O", 0.6167, 0.6257, 0.4337], ["O", 0.067, 0.3939, 0.6176], ["O", 0.6684, 0.6387, 0.88], ["O", 0.873, 0.3785, 0.4328], ["Zn", 0.1449, 0.2754, 0.5766], ["O", 0.4678, 0.3483, 0.6191], ["La", 0.383, 0.8758, 0.5178], ["O", 0.5862, 0.8678, 0.5507], ["O", 0.9448, 0.5566, 0.8664], ["Zn", 0.9992, 0.897, 0.8658], ["O", 0.6248, 0.1356, 0.9832], ["O", 0.4272, 0.1997, 0.7865], ["O", 0.2263, 0.5929, 0.6866], ["O", 0.7682, 0.1114, 0.5322], ["O", 0.7657, 0.7057, 0.7919], ["O", 0.6678, 0.5416, 0.6195], ["O", 0.4145, 0.6277, 0.8721], ["O", 0.1877, 0.812, 0.5431], ["Zn", 0.3288, 0.2059, 0.5185], ["O", 0.1577, 0.6739, 0.9849], ["Zn", 0.8867, 0.0305, 0.7635], ["La", 0.2652, 0.2852, 0.9124], ["O", 0.3017, 0.5113, 0.9456], ["Zn", 0.9264, 0.0445, 0.5157], ["O", 0.1409, 0.2301, 0.7964], ["O", 0.8833, 0.4232, 0.7821], ["O", 0.0948, 0.3354, 0.8729], ["O", 0.8372, 0.4195, 0.5684], ["O", 0.2285, 0.0674, 0.7268], ["O", 0.5462, 0.5111, 0.5348], ["Zn", 0.8482, 0.2512, 0.5591], ["La", 0.1151, 0.9783, 0.5839], ["La", 0.9115, 0.3775, 0.9083], ["O", 0.2336, 0.7109, 0.4651], ["Zn", 0.8587, 0.3101, 0.736], ["O", 0.5264, 0.0102, 0.4677], ["O", 0.8707, 0.3616, 0.988], ["O", 0.3445, 0.1293, 0.8732], ["O", 0.3478, 0.8659, 0.8541], ["O", 0.4478, 0.4586, 0.4555], ["O", 0.1029, 0.9543, 0.8199], ["La", 0.7004, 0.5537, 0.7495], ["O", 0.8643, 0.1286, 0.813], ["O", 0.4152, 0.8189, 0.6792], ["Zn", 0.6281, 0.1227, 0.4968], ["Zn", 0.0197, 0.6473, 0.9117], ["Zn", 0.7829, 0.2926, 0.8123], ["O", 0.3715, 0.8752, 0.4346], ["O", 0.279, 0.3622, 0.549], ["O", 0.5175, 0.6964, 0.9599]]}, "structure_after_r2scan": {"lattice_angstrom": [[10.88, 0.0, 0.0], [0.0, 10.88, 0.0], [0.0, 0.0, 32.325]], "sites_fractional": [["Si", 0.0181, 0.0148, 0.4226], ["Si", 0.2273, 0.2225, 0.4201], ["Si", 0.9783, 0.478, 0.419], ["Si", 0.2706, 0.7644, 0.4209], ["Si", 0.4815, 0.9734, 0.4213], ["Si", 0.759, 0.2861, 0.4221], ["Si", 0.5161, 0.5225, 0.4176], ["Si", 0.7271, 0.7244, 0.4224], ["Si", 0.1232, 0.3701, 0.3785], ["Si", 0.3771, 0.1216, 0.3801], ["Si", 0.1232, 0.872, 0.38], ["Si", 0.3737, 0.6274, 0.3768], ["Si", 0.6244, 0.3816, 0.3761], ["Si", 0.8665, 0.1254, 0.384], ["Si", 0.6254, 0.8703, 0.3797], ["Si", 0.8715, 0.6234, 0.3789], ["Si", 0.9947, 0.245, 0.3378], ["Si", 0.2499, 0.9981, 0.3372], ["Si", 0.9986, 0.7486, 0.3374], ["Si", 0.2477, 0.4978, 0.3369], ["Si", 0.4992, 0.2489, 0.3372], ["Si", 0.7493, 0.0001, 0.3385], ["Si", 0.5004, 0.7509, 0.3358], ["Si", 0.7508, 0.502, 0.335], ["Si", 0.125, 0.125, 0.2945], ["Si", 0.375, 0.375, 0.2945], ["Si", 0.125, 0.625, 0.2945], ["Si", 0.375, 0.875, 0.2945], ["Si", 0.625, 0.125, 0.2945], ["Si", 0.875, 0.375, 0.2945], ["Si", 0.625, 0.625, 0.2945], ["Si", 0.875, 0.875, 0.2945], ["Si", 0.0, 0.0, 0.2524], ["Si", 0.25, 0.25, 0.2524], ["Si", 0.0, 0.5, 0.2524], ["Si", 0.25, 0.75, 0.2524], ["Si", 0.5, 0.0, 0.2524], ["Si", 0.75, 0.25, 0.2524], ["Si", 0.5, 0.5, 0.2524], ["Si", 0.75, 0.75, 0.2524], ["Si", 0.125, 0.375, 0.2104], ["Si", 0.375, 0.125, 0.2104], ["Si", 0.125, 0.875, 0.2104], ["Si", 0.375, 0.625, 0.2104], ["Si", 0.625, 0.375, 0.2104], ["Si", 0.875, 0.125, 0.2104], ["Si", 0.625, 0.875, 0.2104], ["Si", 0.875, 0.625, 0.2104], ["Si", 0.0, 0.25, 0.1683], ["Si", 0.25, 0.0, 0.1683], ["Si", 0.0, 0.75, 0.1683], ["Si", 0.25, 0.5, 0.1683], ["Si", 0.5, 0.25, 0.1683], ["Si", 0.75, 0.0, 0.1683], ["Si", 0.5, 0.75, 0.1683], ["Si", 0.75, 0.5, 0.1683], ["Si", 0.125, 0.125, 0.1262], ["Si", 0.375, 0.375, 0.1262], ["Si", 0.125, 0.625, 0.1262], ["Si", 0.375, 0.875, 0.1262], ["Si", 0.625, 0.125, 0.1262], ["Si", 0.875, 0.375, 0.1262], ["Si", 0.625, 0.625, 0.1262], ["Si", 0.875, 0.875, 0.1262], ["Si", 0.9981, 0.0017, 0.0845], ["Si", 0.2528, 0.2514, 0.0814], ["Si", 0.0054, 0.4977, 0.0846], ["Si", 0.2424, 0.7542, 0.0853], ["Si", 0.5015, 0.999, 0.0832], ["Si", 0.7489, 0.2516, 0.0845], ["Si", 0.502, 0.4959, 0.0842], ["Si", 0.7522, 0.749, 0.0823], ["Si", 0.1361, 0.3888, 0.039], ["Si", 0.3797, 0.1244, 0.0395], ["Si", 0.1216, 0.8811, 0.0418], ["Si", 0.3797, 0.6343, 0.0491], ["Si", 0.6264, 0.3753, 0.0408], ["Si", 0.8749, 0.1264, 0.0429], ["Si", 0.6299, 0.8783, 0.0394], ["Si", 0.8839, 0.6209, 0.0423], ["Si", 0.988, 0.2699, 0.0047], ["Si", 0.2713, 0.9763, 0.0], ["Si", 0.0247, 0.7315, 0.0007], ["Si", 0.1781, 0.5161, 0.9773], ["Si", 0.5222, 0.2333, 0.9976], ["Si", 0.7351, 0.0306, 0.9968], ["Si", 0.4783, 0.7638, 0.0028], ["Si", 0.7788, 0.476, 0.001], ["Zn", 0.8232, 0.6592, 0.8469], ["La", 0.752, 0.049, 0.8755], ["O", 0.9321, 0.151, 0.7238], ["Zn", 0.9939, 0.4967, 0.577], ["O", 0.9115, 0.7126, 0.708], ["O", 0.5075, 0.2187, 0.5275], ["La", 0.0111, 0.5437, 0.6797], ["Zn", 0.1954, 0.6587, 0.5811], ["O", 0.6785, 0.2708, 0.7555], ["O", 0.3728, 0.8661, 0.9868], ["O", 0.3527, 0.6093, 0.6073], ["O", 0.023, 0.6499, 0.6143], ["O", 0.7862, 0.7744, 0.465], ["Zn", 0.758, 0.4023, 0.6289], ["Zn", 0.3473, 0.307, 0.7526], ["O", 0.7395, 0.5263, 0.9559], ["La", 0.2413, 0.4772, 0.4912], ["Zn", 0.7132, 0.7851, 0.5193], ["O", 0.4664, 0.2943, 0.9565], ["O", 0.5179, 0.5718, 0.7881], ["O", 0.0562, 0.4963, 0.9494], ["La", 0.7307, 0.7656, 0.9339], ["Zn", 0.277, 0.7195, 0.6543], ["O", 0.9776, 0.0669, 0.8876], ["O", 0.9539, 0.7529, 0.9572], ["O", 0.1075, 0.5654, 0.538], ["O", 0.8371, 0.8312, 0.8728], ["O", 0.1699, 0.6516, 0.7944], ["O", 0.7678, 0.2159, 0.6239], ["Zn", 0.8891, 0.7459, 0.5915], ["O", 0.2114, 0.8726, 0.6374], ["O", 0.0449, 0.2234, 0.9606], ["Zn", 0.1875, 0.7801, 0.8315], ["O", 0.7956, 0.9828, 0.9544], ["La", 0.2957, 0.019, 0.797], ["O", 0.4257, 0.8336, 0.7741], ["La", 0.9814, 0.1974, 0.6545], ["O", 0.2952, 0.4436, 0.7827], ["O", 0.6187, 0.6962, 0.7104], ["O", 0.2154, 0.0184, 0.9557], ["Zn", 0.7117, 0.5366, 0.5549], ["O", 0.0428, 0.5386, 0.4586], ["La", 0.5735, 0.7158, 0.6402], ["O", 0.5349, 0.0693, 0.626], ["Zn", 0.4801, 0.2119, 0.8429], ["O", 0.0008, 0.1588, 0.5582], ["O", 0.1932, 0.158, 0.6277], ["Zn", 0.4539, 0.9879, 0.8811], ["La", 0.3316, 0.019, 0.6722], ["O", 0.9862, 0.9582, 0.4677], ["Zn", 0.0293, 0.1155, 0.8294], ["O", 0.1221, 0.1202, 0.4302], ["O", 0.8273, 0.6619, 0.5415], ["O", 0.58, 0.0605, 0.8307], ["Zn", 0.8989, 0.8518, 0.6726], ["O", 0.4401, 0.3611, 0.8695], ["Zn", 0.4904, 0.1909, 0.5854], ["La", 0.7318, 0.9988, 0.5976], ["La", 0.5415, 0.4891, 0.9181], ["La", 0.3169, 0.7423, 0.9169], ["O", 0.5596, 0.0319, 0.7181], ["O", 0.8205, 0.4137, 0.6861], ["La", 0.5946, 0.2147, 0.6803], ["O", 0.7637, 0.8064, 0.6296], ["O", 0.6784, 0.2649, 0.4638], ["Zn", 0.1109, 0.1922, 0.7393], ["Zn", 0.554, 0.3702, 0.4969], ["O", 0.2723, 0.2705, 0.4646], ["La", 0.0145, 0.7338, 0.5001], ["La", 0.2736, 0.3746, 0.651], ["Zn", 0.4766, 0.4802, 0.5878], ["O", 0.1228, 0.7619, 0.8893], ["O", 0.5858, 0.892, 0.8984], ["La", 0.5488, 0.7541, 0.8323], ["O", 0.7538, 0.2795, 0.8716], ["Zn", 0.5356, 0.854, 0.7265], ["O", 0.1051, 0.3366, 0.7023], ["La", 0.3316, 0.6451, 0.75], ["Zn", 0.0549, 0.0574, 0.9381], ["Zn", 0.5856, 0.1161, 0.7715], ["Zn", 0.8369, 0.8098, 0.7534], ["La", 0.089, 0.4403, 0.8111], ["O", 0.3006, 0.0391, 0.5411], ["O", 0.3965, 0.2687, 0.6983], ["O", 0.9348, 0.99, 0.6393], ["O", 0.928, 0.8862, 0.5518], ["Zn", 0.4123, 0.4837, 0.8273], ["O", 0.6187, 0.6237, 0.4341], ["O", 0.0656, 0.3847, 0.6181], ["O", 0.6698, 0.6294, 0.8804], ["O", 0.8738, 0.3776, 0.4339], ["Zn", 0.1362, 0.2637, 0.5759], ["O", 0.4682, 0.3306, 0.6201], ["La", 0.3881, 0.8711, 0.5188], ["O", 0.5904, 0.8554, 0.5519], ["O", 0.9444, 0.547, 0.8673], ["Zn", 0.0017, 0.8887, 0.8688], ["O", 0.6292, 0.1325, 0.9845], ["O", 0.4242, 0.1906, 0.7865], ["O", 0.2275, 0.5802, 0.6876], ["O", 0.766, 0.1049, 0.5327], ["O", 0.7595, 0.6979, 0.793], ["O", 0.642, 0.5318, 0.6167], ["O", 0.4152, 0.6135, 0.873], ["O", 0.1973, 0.803, 0.5449], ["Zn", 0.3265, 0.1969, 0.5177], ["O", 0.161, 0.6636, 0.9904], ["Zn", 0.863, 0.0228, 0.7588], ["La", 0.271, 0.2719, 0.9131], ["O", 0.3005, 0.5043, 0.9496], ["Zn", 0.9244, 0.0375, 0.5166], ["O", 0.133, 0.2196, 0.7976], ["O", 0.8816, 0.412, 0.7825], ["O", 0.1068, 0.3383, 0.8756], ["O", 0.8363, 0.4152, 0.5717], ["O", 0.223, 0.055, 0.7297], ["O", 0.552, 0.5048, 0.5346], ["Zn", 0.8403, 0.2453, 0.5616], ["La", 0.1186, 0.9691, 0.585], ["La", 0.9178, 0.3648, 0.9075], ["O", 0.2342, 0.7079, 0.4655], ["Zn", 0.8537, 0.3044, 0.7349], ["O", 0.5291, 0.0045, 0.4675], ["O", 0.8717, 0.3591, 0.9894], ["O", 0.3443, 0.1173, 0.8734], ["O", 0.3494, 0.8542, 0.8562], ["O", 0.449, 0.4585, 0.4564], ["O", 0.1047, 0.942, 0.8222], ["La", 0.6995, 0.5418, 0.7504], ["O", 0.8553, 0.1123, 0.8111], ["O", 0.4135, 0.8098, 0.6814], ["Zn", 0.6282, 0.1188, 0.4965], ["Zn", 0.018, 0.6387, 0.912], ["Zn", 0.7813, 0.2814, 0.812], ["O", 0.3726, 0.8721, 0.4342], ["O", 0.2642, 0.3434, 0.5474], ["O", 0.519, 0.693, 0.9609]]}, "definitions": "The barrier for holes is the channel's valence edge less the insulator's, and that for electrons is the insulator's conduction edge less the channel's. By our own rule, the glass's valence edge passes over one filled level for every 20 anions, which in oxides usually puts it 0.2 to 0.7 eV under the highest, and with nitrogen can put it further. Its conduction edge passes over up to as many empty levels that are spread over fewer than ten atoms.", "run_times": ["r²SCAN and HSE06 on the channel's crystal in our DFT code (8 atoms): 26 s on 16 vCPUs (Intel Xeon).", "melt, quench and vibrations of the glass with PET-MAD, 6 runs (110 atoms): 970 to 1,112 s each on 4 vCPUs (Intel Xeon).", "r²SCAN relaxation of the glass in our DFT code, 6 runs (110 atoms): 171 to 630 s each on 16 vCPUs (AMD EPYC, Intel Xeon).", "levels of the glass in our DFT code, once with HSE06 and twice with dielectric-dependent PBE0, 6 runs (110 atoms): 381 to 832 s each on 16 vCPUs (AMD EPYC).", "melt and quench of the insulator on the channel with PET-MAD, 10 runs (225 atoms): 616 to 3,151 s each on 16 vCPUs (AMD EPYC, Intel Xeon).", "r²SCAN relaxation of the stack in our DFT code, 10 runs (225 atoms): 190 to 814 s each on 16 vCPUs (AMD EPYC, Intel Xeon)."]}